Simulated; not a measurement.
{"formula": "PbAu2Cl8", "space_group": "I422", "property": "electric field gradients and quadrupole couplings", "method": {"name": "r²SCAN+rVV10", "program": "dft", "known_error": "These runs use's own PAW data, which differ from the ground state's."}, "notes": ["The gradients are for atoms at rest. Vzz is the tensor's principal value of largest size. A coupling is the size of eQVzz/h, for the isotope's tabulated quadrupole moment Q (Stone, IAEA, INDC(NDS)-0833, 2021).", "Spin–orbit coupling is left out, which can move the gradients at and beside Pb and Au. In our tests it moved some heavy elements' by next to nothing, and Bi's in Bi₂Se₃ by over half.", "We haven't compared a gradient at Pb with measurement, so the known error doesn't cover it.", "The remaining notes are on the crystal's structure and ground state.", "In our tests on compounds of Rh, Ir, Pd, Pt or Au with oxygen or a halogen, the gap in r²SCAN+rVV10 was typically 30 to 50% narrower than HSE06's, which may itself be too wide."], "caution": "Some of these results are doubtful; see the notes after them.", "values": {"sites": {"Pb": {"Vzz_1e21_V_per_m2": 6.55, "asymmetry": 0.0}, "Au": {"Vzz_1e21_V_per_m2": 1.1, "asymmetry": 0.88, "Vzz_axis": "along c", "isotope": "197Au", "quadrupole_coupling_size_MHz": 14.5, "highest_NQR_line_MHz": 8.13}, "Cl": {"Vzz_1e21_V_per_m2": 27.8, "asymmetry": 0.29, "isotope": "35Cl", "quadrupole_coupling_size_MHz": 55.0, "highest_NQR_line_MHz": 27.9}}}, "structure": {"cell": {"a": 6.87, "c": 12.326}, "sites": [["Pb", "2a", 0, 0, 0], ["Au", "4d", 0, 0.5, 0.25], ["Cl", "16k", 0.1639, 0.3236, 0.6199]], "relaxed_in": "r²SCAN+rVV10", "starting_structure": "a calculated one from the Open Quantum Materials Database"}, "ground_state": {"method": "r²SCAN+rVV10", "program": "dft", "energy_above_hull_meV_per_atom": 0, "magnetic_order": "none"}, "notes_on_the_results": {"notes": ["By Löwdin's projections in the DFT code, Au's d orbitals hold 9.23 electrons, and dxy + dx²−y² − (dxz + dyz)/2 − dz² is +0.30, with z along the axis of Vzz. These counts move charge from anions to cations, so they compare only between sites with like neighbours, and to about 0.03 electron. A positive imbalance makes Vzz more positive, but uneven p orbitals, which aren't counted, often outweigh it.", "The gradient at Au is less sure than the known error says. Those of linear gold(I) were 11 to 38% too small, and those of square-planar gold(III) up to 1.9 mm/s off, most of all where the measured one is near zero.", "Where the asymmetry is near 1, Vzz's sign and axis say little."]}, "run_times": {"this_property": ["r²SCAN+rVV10 single point with electric field gradients (11 atoms, 147 k-points): 18 s on 4 vCPUs (Intel Xeon).", "r²SCAN+rVV10 single point (11 atoms, 147 k-points): 52 s on 4 vCPUs (Intel Xeon).", "Together these used 4.7 vCPU-minutes."]}}